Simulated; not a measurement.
{"film": "amorphous In–Zn oxide (In:Zn = 1:5)", "defect": "one added H", "method": "Plane-wave PAW DFT in VASP 6.6.1, with the potentials In_d, Ga_d_GW, Zn, O and H, at 450 eV, in a periodic amorphous cell of about 72 metal atoms, made self-consistent at the one k-point (¼, ¼, ¼). Each run begins with a rough one in PBEsol, which in a charged cell gives a BRMIX warning, as it starts from neutral atoms. Every run is a single point at a structure that r²SCAN relaxed in our DFT code, in a cell that a learned potential had quenched. A defect's structure is a minimum from a search about one site. It needn't be the lowest there, nor its charge the stable one. The cell has one defect for about 100 O, and a uniform background cancels any charge. Its O are matched to the perfect film's by the least movement, which also names any vacant site, and a distance from the defect is from the nearest of that site and its H. The O K edge is the absorption of X-rays by one O's 1s electron, in the dipole approximation, as the mean of three polarisations. The cell is made self-consistent, without spin, with a whole 1s electron or half of one taken from that O and from the cell, in the meta-GGA r²SCAN or LAK. With that density held, the empty levels are found at four special k-points. A line's energy is its level, plus the cost in total energy of the whole hole in the same functional, plus one constant for each method, which puts crystalline ZnO's highest peak at 537.6 eV, the median of seven published spectra, which span 1.1 eV. Lines are Gaussians, 1 eV wide at half height, and there are no vibrations or excitations of a second electron. Everything is for 528 to 548 eV. The edge is where the cross-section first reaches 0.25 Mb, the mean energy is weighted by it, and a peak is a maximum that stands out by 3% of the highest. An initial-state shift is the depth of r²SCAN's 1s level with no hole, less the mean in the perfect cell. For that, the levels of the half of the atoms that lie furthest from the defect are aligned with the perfect cell's. The O is the hydroxyl's, or at a vacancy the one within 4 Å whose level the vacancy changes most, up or down. It's compared with the O at the same site of the perfect film. A film's spectrum would be the mean over all its O. The initial-state shifts aren't corrected for the charged defect's periodic images or background. In, Ga and Zn count as bonded to O within 2.65, 2.35 and 2.5 Å, and to H within 2.45, 2.2 and 2.25, and H to O within 1.3.", "film's_making": "The film is modelled by 6 cubic, periodic and stoichiometric cells of 150 atoms, with no surface and no hydrogen of their own. A learned potential cooled each from a melt, at 30 K/ps from 1,900 to 700 K, at no pressure. Most compositions were cooled more slowly, but those like this one then tend to crystallise. 2 more of this film's cells were dropped for beginning to crystallise. r²SCAN relaxed the cells to zero pressure, though a cube keeps a shear stress of about 1 GPa, and aged them: it put a vacancy (neutral, and +2) or a proton at each O, or a hydride beside each metal atom, relaxed, undid that and relaxed again, and kept any form that was over 0.04 eV lower with no O–O or metal–metal bond. A wider search can still find lower ones. A sputtered or ALD film isn't made so, and its structure may differ.", "known_errors": "At three sites in r²SCAN with a whole hole, a 3×3×3 mesh in place of the four k-points changed the cross-section by 1% on average, and moved the edge and peaks by at most 0.1 eV, though a faint peak can come or go. No larger cell was tried, and no second code has repeated a spectrum.", "lab_check": "Six measured peaks of crystalline β-Ga₂O₃, In₂O₃ and Mg(OH)₂ were compared with our nearest ones. On the scale that we had fixed beforehand, from the highest peaks of ZnO and MgO, r²SCAN's with a whole hole were 1.0 eV off on average, or 30% of the peaks' spacing, which misses our bar of 15%. That matched different peaks of MgO, so after seeing the spectra we set the scale here on ZnO alone. On it the miss is 0.5 eV (15%) with a whole hole in either functional, which is no fresh test. Half a hole does as well on the oxides, but gives no separate first peak in the hydroxide. The heights weren't checked, and we found no measured spectrum of a film like these or of a defect.", "series": "O K edges: added H atoms in amorphous In–Zn oxide (In:Zn = 1:5)", "cell": {"name": "cell 6, site 72", "atoms_with_no_defect": "In12 Zn60 O78", "side_Å": 12.22, "film's_density_g/cm³": 5.92}, "charge": "+1", "hydrogen_is": "a hydroxyl", "atoms_within_4_Å_of_the_defect_or_described_below,_by_their_numbers_in_this_cell,_xyz_in_Å": "H 150: 0.00 0.00 0.00; O 138: -0.30 -0.16 0.93; O 141: 0.40 0.19 -1.66; Zn 30: -1.88 1.16 0.81; Zn 70: 2.08 -1.10 -0.46; Zn 26: 1.33 0.41 2.03; O 91: -0.76 2.55 -0.11; O 79: 0.78 -2.50 -0.66; In 2: -1.05 -2.46 0.42; Zn 13: 0.57 2.15 -1.59; In 5: -1.51 -0.08 -2.44; O 72: -2.57 -1.25 -0.42; O 131: 2.70 -0.71 1.27; O 93: 2.14 2.56 -0.52; Zn 60: 1.87 -0.17 -2.88; Zn 14: 0.62 3.23 1.15; O 94: -1.91 1.65 2.71; O 110: -2.63 1.59 -2.13; O 78: 3.40 -0.11 -1.59; O 89: 1.72 2.32 2.47; Zn 28: 0.11 -2.91 -2.51; O 109: -1.26 -2.67 2.55", "O": "atom 138", "is": "a hydroxyl's O", "neighbours_(and_how_many_O_each_metal_has)": "Zn at 2.04 Å (4 O), Zn at 2.06 Å (4 O), In at 2.47 Å (6 O); H at 0.989 Å", "from_the_defect_Å": 0.99, "in_the_perfect_film": "Zn at 1.96 Å (4 O), Zn at 2.00 Å (4 O), Zn at 2.12 Å (4 O), In at 2.24 Å (6 O)", "moved_from_there_Å": 0.24, "initial-state_shift_in_r²SCAN_eV": 0.54, "of_which_the_change_from_the_perfect_film_eV": 1.18, "absorption_in_the_perfect_film": {"cross-section_in_Mb_at_every_0.5_eV_from_528_eV": {"r²SCAN, whole hole": "0.00 0.00 0.00 0.00 0.02 0.06 0.14 0.27 0.45 0.65 0.79 0.82 0.77 0.72 0.68 0.63 0.58 0.59 0.66 0.69 0.78 0.92 0.99 0.89 0.74 0.62 0.53 0.50 0.50 0.51 0.46 0.38 0.33 0.31 0.29 0.29 0.28 0.27 0.25 0.26 0.28", "r²SCAN, half a hole": "0.00 0.00 0.01 0.02 0.06 0.12 0.21 0.32 0.47 0.62 0.78 0.86 0.85 0.81 0.75 0.68 0.62 0.64 0.67 0.71 0.90 1.11 1.14 1.07 0.96 0.82 0.73 0.70 0.73 0.68 0.57 0.47 0.42 0.38 0.36 0.35 0.33 0.30 0.29 0.31 0.34", "LAK, whole hole": "0.00 0.00 0.00 0.00 0.02 0.07 0.15 0.30 0.48 0.68 0.79 0.80 0.73 0.68 0.66 0.61 0.55 0.57 0.63 0.67 0.75 0.88 0.96 0.87 0.72 0.59 0.51 0.49 0.49 0.50 0.45 0.37 0.32 0.30 0.28 0.28 0.27 0.26 0.25 0.25 0.27"}, "peaks_in_eV_(and_Mb)": {"r²SCAN, whole hole": "533.4 (0.82), 538.9 (0.99)", "r²SCAN, half a hole": "533.6 (0.86), 538.8 (1.15)", "LAK, whole hole": "533.2 (0.81), 539.0 (0.96)"}, "edge_eV": {"r²SCAN, whole hole": 531.43, "r²SCAN, half a hole": 531.21, "LAK, whole hole": 531.35}, "mean_energy_eV": {"r²SCAN, whole hole": 538.38, "r²SCAN, half a hole": 538.61, "LAK, whole hole": 538.34}}, "absorption_with_the_defect": {"cross-section_in_Mb_at_every_0.5_eV_from_528_eV": {"r²SCAN, whole hole": "0.00 0.00 0.00 0.00 0.00 0.00 0.00 0.01 0.03 0.09 0.21 0.38 0.58 0.76 0.90 0.96 0.87 0.71 0.61 0.68 0.99 1.34 1.32 1.12 1.05 0.92 0.67 0.52 0.52 0.50 0.46 0.43 0.43 0.45 0.41 0.36 0.34 0.36 0.40 0.38 0.33", "r²SCAN, half a hole": "0.00 0.00 0.00 0.00 0.00 0.00 0.01 0.03 0.07 0.14 0.23 0.36 0.50 0.64 0.86 0.95 0.83 0.65 0.54 0.53 0.64 0.79 0.99 1.31 1.57 1.45 1.08 0.89 0.81 0.77 0.70 0.65 0.64 0.59 0.50 0.44 0.44 0.49 0.50 0.44 0.36", "LAK, whole hole": "0.00 0.00 0.00 0.00 0.00 0.00 0.00 0.01 0.02 0.08 0.19 0.35 0.55 0.74 0.90 0.97 0.89 0.73 0.62 0.65 0.93 1.32 1.35 1.08 0.98 0.92 0.71 0.52 0.49 0.49 0.46 0.43 0.42 0.44 0.42 0.37 0.34 0.34 0.38 0.38 0.34"}, "peaks_in_eV_(and_Mb)": {"r²SCAN, whole hole": "535.4 (0.96), 538.7 (1.38), 547.1 (0.40)", "r²SCAN, half a hole": "535.4 (0.95), 540.1 (1.58), 546.9 (0.51)", "LAK, whole hole": "535.5 (0.97), 538.7 (1.40), 547.3 (0.39)"}, "edge_eV": {"r²SCAN, whole hole": 533.13, "r²SCAN, half a hole": 533.08, "LAK, whole hole": 533.2}, "mean_energy_eV": {"r²SCAN, whole hole": 539.48, "r²SCAN, half a hole": 540.08, "LAK, whole hole": 539.5}}, "change_from_the_perfect_film_eV": {"edge": {"r²SCAN, whole hole": 1.7, "r²SCAN, half a hole": 1.87, "LAK, whole hole": 1.84}, "mean energy": {"r²SCAN, whole hole": 1.09, "r²SCAN, half a hole": 1.47, "LAK, whole hole": 1.16}}, "run_times": ["r²SCAN ground state, with core levels and field gradients, in VASP, 2 runs (150 to 151 atoms): 516 to 560 s each on 16 vCPUs (AMD EPYC).", "r²SCAN single point with a core hole, and its absorption at that density, in VASP, 2 runs (150 to 151 atoms): 1,191 to 1,314 s each on 16 vCPUs (AMD EPYC).", "r²SCAN single point with half a core hole, and its absorption at that density, in VASP, 2 runs (150 to 151 atoms): 1,164 to 1,446 s each on 16 vCPUs (AMD EPYC, Intel Xeon).", "LAK single point with a core hole, and its absorption at that density, in VASP, 2 runs (150 to 151 atoms): 1,505 to 1,665 s each on 16 vCPUs (AMD EPYC, Intel Xeon).", "LAK ground state, with core levels and field gradients, in VASP, 2 runs (150 to 151 atoms): 394 to 427 s each on 16 vCPUs (AMD EPYC)."]}